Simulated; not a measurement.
{"formula": "Sr2CaIrO6", "space_group": "I4/m", "property": "magnetic ground state among collinear orders", "method": {"name": "r²SCAN", "program": "dft", "known_error": "On insulators without a U in our tests, it told rightly whether a magnet has a net moment or is an antiferromagnet in 124 of 135, missed measured ordered moments by 0.4 μB on average, and gave an order to 9 of 22 that really have none. Its competing phases and elements may have used any of our builds. Put on one zero, their energies agreed within 0.13 meV per atom in nine of ten, but about one magnetic run in fifty ended in another state."}, "notes": ["The moments are spins alone, and a site's is that within a sphere whose radius is about 0.4 of its atom's shortest bond. That holds only a third to three quarters of a 4d or 5d ion's spin.", "A label such as O1 counts that element's sites, in the structure's order.", "The values with spin–orbit coupling rest on a further run, with no atom moved and the spins started along c. All the others leave it out.", "The magnetic orders were compared without spin–orbit coupling, which is strong on Ir, and can change which is lowest."], "caution": "Some of these results are doubtful; see the notes after them.", "structure": {"cell": {"a": 5.744, "c": 8.324}, "sites": [["Sr", "4d", 0, 0.5, 0.25], ["Ca", "2a", 0, 0, 0], ["Ir", "2b", 0, 0, 0.5], ["O", "4e", 0, 0, 0.2684], ["O", "8h", 0.2105, 0.3319, 0]], "relaxed_in": "r²SCAN", "starting_structure": "a calculated one from the Open Quantum Materials Database"}, "values": {"magnetic_order": "antiferromagnetic", "kind_of_order_is_decided_in_this_method": true, "net_moment_μB_per_formula_unit": 0.0, "site_moments_μB": {"Ir": [1.17, -1.17], "O1": [0.14, -0.14], "O2": [0.17, -0.17]}, "with_spin_orbit": {"sizes_of_spin_moments_μB": {"Ir": 1.1, "O": 0.15}}, "without_it_on_the_same_k_points": {"sizes_of_spin_moments_μB": {"Ir": 1.17, "O": 0.16}}, "list_of_orders": [{"order": "the ground state's order (spins opposed in none of the Ir–Ir pairs at 5.74 Å and all at 5.82 Å)", "energy_meV_per_magnetic_atom": -53}, {"order": "spins opposed in all of the Ir–Ir pairs at 5.74 Å and half at 5.82 Å", "energy_meV_per_magnetic_atom": -50}, {"order": "spins opposed in half of the Ir–Ir pairs at 5.74 Å and half at 5.82 Å", "energy_meV_per_magnetic_atom": -40}, {"order": "parallel spins", "energy_meV_per_magnetic_atom": 0}]}, "ground_state": {"method": "r²SCAN", "program": "dft", "energy_above_hull_meV_per_atom": 13}, "notes_on_the_results": {"notes": ["By their coarse meshes of k-points, the list's energies can be several meV off.", "The crystal lies 13 meV per atom above another structure of this formula, one from the Materials Project in space group P2_1/c.", "Spins are parallel out to 5.74 Å, and opposed in all of the Ir–Ir pairs at 5.82 Å and in none at 8.12 Å. The spins form alternating (001) layers, 4.2 Å apart.", "This is the lowest state found from five collinear starts. The list's distances and energies, per Ir, are from rougher runs with fewer k-points, on the structure relaxed from parallel spins. With the full k-points, and relaxed only where that promised a gain, this state lies 53 meV per Ir below parallel spins. Relaxing this order promised next to no gain, so its structure is the one to which the parallel start relaxed. The list leaves out the state without moments, which lies at +523.", "Without a U, the gap in r²SCAN of a compound with moments on an open d shell can be several times too narrow."]}}